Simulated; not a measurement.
{"formula": "Sn2TeSe6", "space_group": "C2/m", "property": "point defect", "of": {"defect": "Se vacancy", "site": ["Se", "4i", 0.1725, 0, 0.0898]}, "method": {"name": "DD-RSH-CAM supercell at one k-point, with the atoms held where r²SCAN+rVV10 left them after a search in PBEsol, and corrected for its size", "program": "VASP 6.6.1, with our DFT code for the band gap and the permittivities, our DFT code for the step to the valence-band top, and pydefect 0.10.1 for the correction", "known_error": "Seven anion vacancies' levels were 0.2 eV from measured ones on average. Any check of this hybrid's levels against measurement, here or in the notes, used r²SCAN's step from the supercell's highest filled level to the valence-band top. None was repeated with the hybrid's own step, which is used here. That step is calculated in our DFT code, and is taken to be the same in VASP."}, "notes": ["Charges from +2 to 0 were calculated, in a supercell of 54 atoms whose images lie 11.6 Å apart. There, at one mean-value k-point, away from Γ, VASP relaxed nine defect structures with PBEsol, and then, with r²SCAN+rVV10, the best at each charge that the defect held. A relaxation stops, often at its first step in the second functional, once it is predicted to gain under 4 meV more in the first or 8 meV in the second, and that gain is counted. One that runs out of steps may have up to 50 meV left. The size correction (after Kumagai and Oba) uses a static permittivity of 9 to 66 by axis. Of three sites it is on the one that is lowest at a charge of +2, by 0.11 and 0.15 eV in PBEsol. Its other charges were started only there, and on another site its levels may differ."], "caution": "Some of these results are doubtful; see the notes after them.", "structure": {"cell": {"a": 16.674, "b": 3.864, "c": 7.734, "beta": 103.06}, "sites": [["Sn", "4i", 0.3327, 0, 0.6649], ["Te", "2a", 0, 0, 0], ["Se", "4i", 0.1725, 0, 0.0898], ["Se", "4i", 0.166, 0, 0.5824], ["Se", "4i", 0.5002, 0, 0.7376]], "relaxed_in": "r²SCAN+rVV10", "starting_structure": "a calculated one from the Alexandria database"}, "values": {"host_band_gap_eV": 0.63, "stable_charges": [2, 0], "further_charges_may_be_stable": true, "transition_levels": [{"charges": "+2/0", "above_valence_band_eV": 0.37, "below_conduction_band_eV": 0.26}]}, "ground_state": {"method": "r²SCAN+rVV10", "program": "our DFT code", "energy_above_hull_meV_per_atom": 8, "magnetic_order": "none"}, "notes_on_the_results": {"notes": ["VASP then ran DD-RSH-CAM on three of the defect's structures and on the perfect cell, with the atoms held. Those are the states that were stable in r²SCAN or might become so, and the hybrid hasn't tested any other charge. The valence-band top is the perfect cell's highest level, moved by DD-RSH-CAM's own step from its k-point to the true top, and the gap of 0.6 eV is DD-RSH-CAM's by our DFT code. These values leave out spin–orbit coupling, which hardly changes the ground state's gap. The step from the perfect cell's highest filled level to the valence-band top is 0.41 eV, by two DD-RSH-CAM runs in our DFT code on r²SCAN+rVV10's structures: the perfect supercell at its one k-point, and the crystal's own cell on a k-mesh. Having only one k-point shifts that level, usually downwards through the exact exchange, and counting the step from it cancels that error. DD-RSH-CAM's share of exact exchange falls from 100% at short range to 8% at long range, which is the inverse of the crystal's electronic permittivity, and is half way between at 0.4 Å.", "As the Fermi level rises through the gap, the defect's charge seems to go from +2 to 0. (+2/0) lies 0.37 eV above the valence-band top and 0.26 eV below the conduction-band bottom. It takes more than one electron at once (negative U), and there the charge +1 lies 0.11 eV higher. No negative state was found to be stable in the gap.", "Counting from the valence-band top, the study from r²SCAN+rVV10's energies, in HSE06's gap of 0.6 eV, has (+2/0) at 0.29 eV. That puts (+2/0) 0.30 eV below HSE06's conduction-band bottom.", "At a charge of +2, its 2 nearest Sn (at first 2.72 Å away) move about 0.35 Å outwards, and its nearest Te (at first 2.80 Å away) moves about 0.05 Å inwards. At a charge of 0, its 2 nearest Sn (at first 2.72 Å away) move by up to 0.5 Å outwards and 0.3 Å inwards, and its nearest Te (at first 2.80 Å away) moves about 0.1 Å inwards.", "No run was made at a negative charge, since the search stops where PBEsol shows no level of the defect's own for more electrons, so such a state isn't ruled out.", "The study in r²SCAN has these doubts, which the hybrid hasn't tested. A separate search, for the crystal's doping limits, found this defect lower, with a formation energy at the valence-band top of 2.52 eV at a charge of −2, though perhaps on another site. So a stable charge or a level may be missing or wrong here.", "The remaining notes are on the crystal's structure and ground state.", "In r²SCAN+rVV10, a gap as narrow as this crystal's is often half the real one, or less."]}, "run_times": {"this_property": ["Our DFT code, r²SCAN DFPT permittivity and Born charges with their ground state (9 atoms, 96 k-points, 288-point k-mesh for the density and further k-points of its own for the field's response): 2.0 min on 16 vCPUs (AMD EPYC).", "Our DFT code, RPA@r²SCAN dielectric matrix at one q-point with its ground state (9 atoms, 3 k-points, 1,012 empty bands, 150 eV screening cutoff): 17 s on 16 vCPUs (Intel Xeon).", "Our DFT code, DD-RSH-CAM single point (9 atoms, 80 k-points): 4.4 min on 16 vCPUs (Intel Xeon).", "Our DFT code, DD-RSH-CAM's screened stand-in single point with band energies (9 atoms, 80 k-points, bands at 6 k-points): 5.5 min on 16 vCPUs (Intel Xeon).", "Our DFT code, r²SCAN single point, 2 runs (9 atoms): 8 s (36 k-points) and 15 s (160 k-points) on 4 vCPUs (AMD EPYC).", "Our DFT code, r²SCAN single point with band energies (9 atoms, 96 k-points, bands at 170 k-points): 19 s on 16 vCPUs (AMD EPYC).", "Our DFT code, r²SCAN single point with band energies (9 atoms, 96 k-points, bands at 53 k-points): 19 s on 4 vCPUs (AMD EPYC).", "Our DFT code, HSE06 single point with band energies (9 atoms, 80 k-points, bands at 6 k-points): 4.0 min on 16 vCPUs (Intel Xeon).", "Our DFT code, r²SCAN single point with band energies (9 atoms, 96 k-points, bands at 4 k-points): 20 s on 4 vCPUs (Intel Xeon).", "Our DFT code, r²SCAN DFPT Γ-point phonons, permittivity and Born charges with their ground state (9 atoms, 96 k-points, 288-point k-mesh for the density and further k-points of its own for the field's response): 4.3 min on 16 vCPUs (Intel Xeon).", "pydefect, finite-size charge corrections, 10 runs: 2 to 3 s each on 4 vCPUs (AMD EPYC), summing to 24 s.", "Our DFT code, DD-RSH-CAM single point of the perfect supercell for the step to the valence-band top (54 atoms, 1 k-point): 2.1 min on 16 vCPUs (Intel Xeon).", "Our DFT code, DD-RSH-CAM single point with band edges for the step to the valence-band top (9 atoms, 84 k-points): 1.9 min on 16 vCPUs (Intel Xeon).", "Its runs, timed or not, include those on the perfect crystal, and the semilocal search for the defect's structures."]}}